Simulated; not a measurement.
{"material": "amorphous SiO₂/largely crystalline HfO₂ with an oxide layer of 50% Lu and 50% Nb, at 3.6×10¹⁴ cations/cm²", "family": "thinner and thicker dipole layers between amorphous silica and largely crystalline hafnia", "design": {"dopant": "Lu", "codopant": "Nb", "share": 50, "cations": 4}, "added_cations_1e14_per_cm2": {"Lu": 1.81, "Nb": 1.81}, "method": "Learned potentials made this structure. NEP89 quenched the two films, and PET-MAD relaxed them, and then, with every mass set to 25 u, melted the middle of the stack at 5000 K, held it at 3200 K for 4.5 ps, cooled it to 1400 K in 9 ps and then to 100 K, and relaxed it. r²SCAN at 500 eV (PAW, Γ point, dipole correction) then relaxed it for up to 12 steps, towards 0.12 eV/Å. Atoms tagged 0 stayed where the potentials put them, and those tagged 2 moved as one body. The undoped stacks' and crystalline oxides' values were calculated beforehand in the DFT code, with the same PAW files. A threshold shift is the vacuum step of a blank, which is the same stack with a layer of HfO₂, less this stack's. The blank's layer has as many cations as this one. What HSE06 adds to the blank is taken from a blank with eight. No cell was tested for whether bonds still join the silica to the hafnia.", "check_against_measurements": "At this dose the method failed its check. With La, Al and Y, mean shifts from the blank were 0.165 V off, where predicting no shift gives 0.166, though the three came out in the measured order. From the stack with no layer, which wasn't the check's zero, they were 0.05 V off. The measured values were interpolated or scaled from other doses, and the other elements and quantities are unchecked at this one. No measured shift was compared for Lu. No measured shift was compared for Nb.", "limits": "There is no silicon channel, gate metal or fixed charge, and the layer was put at the interface by hand. The potentials have no explicit long-range electrostatics. PET-MAD's energies favour large dipoles more than r²SCAN's do, so it probably exaggerates differences between layers. The slab's free faces can set its gap. The melt's height is fixed by an assumed volume for each oxide, which the added thickness mostly repeats.", "note": "This is one small glass. Its step scatters from glass to glass by 0.6 to 1.2 V, depending on the layer, so only the mean of many is a prediction. A state's shares are as the DFT code divides it among the atoms, and another division would give other shares.", "zero_of_the_shifts": "The blank only adds HfO₂ to HfO₂, which should shift nothing, yet its vacuum step lies 0.21 ± 0.05 V from that of the stack with no layer, for an unknown cause. So the zero of these shifts is unsure by about that much, and those from the blank were mostly more negative than the measured ones. This layer's mean shift is negative from the blank and positive from the stack with no layer, so the calculation doesn't show which way it moves a threshold.", "threshold_shift_of_all_cells_V": {"mean": -0.045, "standard_error": 0.076, "cells": 127, "mean_from_the_stack_with_no_layer": 0.175}, "r2SCAN": {"vacuum_step_hafnia_less_silica_eV": -2.108, "slab_gap_eV": 3.903, "highest_filled_state_shares": {"O": 0.88, "Si": 0.02, "Hf": 0.01, "Lu": 0.09, "Nb": 0.0}, "lowest_empty_state_shares": {"O": 0.34, "Si": 0.01, "Hf": 0.11, "Lu": 0.0, "Nb": 0.54}, "threshold_shift_V": 0.598, "largest_force_left_eV_per_angstrom": 0.113, "dopants": {"Lu": {"effective_coordination_number": 5.16, "oxygen_bond_angstrom": 2.196, "share_of_its_oxygens_on_Si": 0.4, "share_of_its_oxygens_on_Hf": 0.7}, "Nb": {"effective_coordination_number": 4.46, "oxygen_bond_angstrom": 1.899, "share_of_its_oxygens_on_Si": 0.2, "share_of_its_oxygens_on_Hf": 0.8}}, "Si_O_Si_bridges": 42, "oxygens_on_one_Si": 12, "O_O_bonds": 0}, "structure_from_the_learned_potentials": {"cell_angstrom": [10.5, 10.5, 28.0], "elements": "O O O O O O Si O Si Si Si O O O O O Si Si Si O O O O O O Si Si Si O O O Si O O O O Si O O O O Si O O O O Si Si O O Si Si O O Si O O O O O Si Si Si Si O O O Si O O O Si O O Hf O O Hf O Hf O O O Hf O Hf O O O O Hf O Hf Hf Hf Hf O O O O O O Hf O O O Hf O Hf O O O O Hf O O Hf Hf O O O Hf O O Hf O Hf O O O Hf Hf O O O Hf Hf O O O O Hf O O O O Lu Lu Nb O O O O O Nb O", "tags": "101110011011010001010010011000100001011110010000100011110011111001010101211122122221221112212111211211222111121122221212211221122111221221112221111111111111", "positions_angstrom": [[8.076, 2.666, 9.774], [5.072, 6.774, 6.439], [4.254, 7.21, 9.815], [9.033, 6.546, 12.099], [0.309, 8.443, 12.107], [7.881, 7.636, 6.101], [1.552, 8.604, 6.444], [5.898, 9.134, 10.606], [3.138, 5.983, 9.614], [4.148, 9.952, 6.276], [2.132, 0.034, 15.754], [3.139, 4.866, 10.801], [2.979, 3.093, 6.346], [4.501, 0.442, 12.827], [3.766, 5.393, 8.168], [9.77, 1.144, 8.533], [4.413, 2.364, 6.577], [7.215, 9.943, 11.126], [8.202, 1.289, 8.937], [9.647, 3.11, 11.804], [1.189, 4.68, 7.928], [5.832, 3.13, 6.269], [10.111, 0.426, 12.156], [2.469, 7.542, 7.308], [9.342, 5.638, 5.38], [9.351, 8.038, 12.656], [3.378, 0.762, 11.701], [9.357, 4.074, 5.827], [6.7, 7.83, 8.293], [0.802, 9.751, 7.307], [1.529, 6.43, 9.585], [0.252, 5.694, 8.789], [4.373, 0.968, 5.729], [9.897, 6.681, 7.788], [2.63, 5.498, 5.845], [6.68, 6.721, 10.688], [3.447, 0.871, 8.73], [7.588, 4.55, 11.442], [0.638, 9.878, 9.905], [3.072, 9.788, 14.678], [6.787, 6.306, 13.416], [7.42, 2.819, 6.549], [1.883, 1.278, 8.547], [2.859, 2.293, 11.6], [0.444, 3.66, 5.739], [4.423, 2.023, 8.166], [1.805, 4.212, 6.471], [0.62, 0.262, 8.547], [5.631, 2.866, 18.415], [3.784, 10.035, 7.869], [9.432, 7.019, 6.248], [6.34, 7.835, 6.715], [7.176, 0.743, 12.083], [9.738, 4.874, 9.758], [5.83, 7.73, 9.775], [2.276, 3.982, 13.361], [8.34, 2.939, 5.141], [7.462, 1.465, 7.482], [9.178, 8.127, 14.252], [3.908, 0.482, 10.214], [4.58, 10.424, 14.365], [7.486, 6.09, 11.926], [3.281, 3.794, 12.014], [3.541, 6.37, 6.894], [8.438, 3.956, 7.225], [7.808, 10.456, 9.7], [2.795, 9.296, 5.571], [8.821, 3.845, 10.635], [5.598, 9.187, 6.151], [8.146, 8.89, 11.931], [0.24, 7.899, 5.704], [0.674, 9.908, 11.525], [7.74, 3.128, 20.841], [4.0, 4.618, 15.363], [10.228, 5.057, 17.386], [8.988, 8.438, 19.128], [7.739, 10.129, 20.841], [3.901, 1.374, 21.338], [8.464, 1.365, 19.179], [1.236, 6.624, 22.433], [7.783, 1.376, 22.798], [10.268, 6.626, 21.039], [10.267, 3.125, 21.041], [4.849, 1.39, 17.317], [2.53, 4.874, 22.809], [1.236, 3.124, 22.434], [0.933, 6.724, 17.139], [1.934, 1.594, 15.303], [6.419, 3.958, 16.162], [7.783, 4.876, 22.796], [6.49, 3.123, 22.428], [3.598, 8.386, 19.181], [9.153, 4.875, 21.326], [2.261, 3.053, 18.843], [4.88, 4.696, 17.399], [7.621, 10.057, 18.594], [0.09, 1.374, 22.854], [4.759, 3.842, 12.556], [1.087, 8.552, 18.798], [5.344, 1.373, 22.859], [1.041, 1.475, 18.69], [0.971, 4.199, 15.961], [1.236, 10.123, 22.434], [0.089, 4.875, 22.855], [2.49, 6.627, 20.852], [1.132, 4.77, 18.778], [7.603, 6.675, 18.627], [5.655, 10.194, 17.957], [8.774, 1.672, 12.818], [10.266, 10.124, 21.042], [7.396, 2.999, 13.93], [7.077, 1.412, 16.958], [5.014, 10.124, 21.046], [6.49, 6.623, 22.427], [2.531, 1.377, 22.81], [5.343, 8.373, 22.859], [4.975, 8.291, 17.677], [9.153, 1.374, 21.326], [3.61, 1.345, 19.218], [2.488, 3.128, 20.85], [7.741, 6.628, 20.841], [2.306, 6.651, 18.696], [3.377, 3.048, 17.135], [2.531, 8.376, 22.808], [3.902, 8.374, 21.336], [8.942, 4.905, 19.138], [10.181, 8.384, 17.288], [5.343, 4.874, 22.859], [7.782, 8.375, 22.795], [3.628, 4.82, 19.178], [2.074, 10.314, 18.852], [7.586, 3.206, 18.724], [0.089, 8.373, 22.856], [5.014, 3.124, 21.046], [8.332, 9.295, 16.861], [6.49, 10.123, 22.428], [9.154, 8.374, 21.325], [6.432, 5.096, 18.712], [4.782, 1.262, 15.304], [3.15, 10.441, 17.108], [5.015, 6.623, 21.044], [3.901, 4.874, 21.337], [2.488, 10.13, 20.852], [3.796, 6.58, 17.356], [6.311, 7.016, 16.825], [6.398, 8.229, 19.077], [5.86, 4.49, 14.095], [7.297, 8.013, 15.121], [7.907, 2.498, 15.696], [8.923, 3.462, 17.024], [8.948, 6.62, 17.048], [9.163, 1.452, 14.825], [5.667, 9.302, 14.804], [0.822, 9.782, 16.329], [2.444, 3.483, 15.164], [2.15, 10.286, 12.021]]}, "structure_after_r2SCAN": {"cell_angstrom": [10.5, 10.5, 28.0], "elements": "O O O O O O Si O Si Si Si O O O O O Si Si Si O O O O O O Si Si Si O O O Si O O O O Si O O O O Si O O O O Si Si O O Si Si O O Si O O O O O Si Si Si Si O O O Si O O O Si O O Hf O O Hf O Hf O O O Hf O Hf O O O O Hf O Hf Hf Hf Hf O O O O O O Hf O O O Hf O Hf O O O O Hf O O Hf Hf O O O Hf O O Hf O Hf O O O Hf Hf O O O Hf Hf O O O O Hf O O O O Lu Lu Nb O O O O O Nb O", "tags": "101110011011010001010010011000100001011110010000100011110011111001010101211122122221221112212111211211222111121122221212211221122111221221112221111111111111", "positions_angstrom": [[8.082, 2.65, 9.813], [5.072, 6.774, 6.439], [4.268, 7.193, 9.826], [9.042, 6.577, 12.202], [0.28, 8.474, 12.142], [7.881, 7.636, 6.101], [1.552, 8.604, 6.444], [5.879, 9.132, 10.6], [3.138, 5.982, 9.59], [4.148, 9.952, 6.276], [1.845, 0.414, 15.519], [3.167, 4.786, 10.675], [2.979, 3.093, 6.346], [4.506, 0.287, 12.78], [3.766, 5.393, 8.168], [9.77, 1.144, 8.533], [4.413, 2.364, 6.577], [7.19, 9.945, 11.115], [8.202, 1.289, 8.937], [9.656, 3.163, 11.817], [1.189, 4.68, 7.928], [5.832, 3.13, 6.269], [10.095, 0.452, 12.126], [2.469, 7.542, 7.308], [9.342, 5.638, 5.38], [9.329, 8.094, 12.712], [3.381, 0.718, 11.681], [9.357, 4.074, 5.827], [6.7, 7.83, 8.293], [0.802, 9.751, 7.307], [1.53, 6.43, 9.589], [0.252, 5.694, 8.789], [4.373, 0.968, 5.729], [9.897, 6.681, 7.788], [2.63, 5.498, 5.845], [6.752, 6.758, 10.639], [3.447, 0.871, 8.73], [7.598, 4.597, 11.427], [0.591, 9.854, 9.887], [2.772, 10.042, 14.532], [6.727, 6.407, 13.345], [7.42, 2.819, 6.549], [1.883, 1.278, 8.547], [2.831, 2.24, 11.661], [0.444, 3.66, 5.739], [4.423, 2.023, 8.166], [1.805, 4.212, 6.471], [0.62, 0.262, 8.547], [5.355, 3.203, 18.228], [3.784, 10.035, 7.869], [9.432, 7.019, 6.248], [6.34, 7.835, 6.715], [7.142, 0.739, 12.078], [9.728, 4.891, 9.754], [5.833, 7.732, 9.758], [2.193, 4.193, 13.129], [8.34, 2.939, 5.141], [7.462, 1.465, 7.482], [9.127, 8.272, 14.306], [3.946, 0.505, 10.202], [4.351, 10.503, 14.369], [7.511, 6.139, 11.901], [3.262, 3.775, 11.924], [3.541, 6.37, 6.894], [8.438, 3.956, 7.225], [7.806, 10.453, 9.701], [2.795, 9.296, 5.571], [8.824, 3.865, 10.633], [5.598, 9.187, 6.151], [8.106, 8.894, 11.956], [0.24, 7.899, 5.704], [0.647, 9.911, 11.5], [7.43, 3.506, 20.534], [3.893, 4.921, 15.14], [9.959, 5.413, 17.08], [8.694, 8.783, 18.807], [7.429, 10.507, 20.535], [3.591, 1.752, 21.032], [8.225, 1.719, 18.929], [0.926, 7.002, 22.127], [7.474, 1.754, 22.492], [9.958, 7.004, 20.733], [9.957, 3.503, 20.735], [4.584, 1.746, 17.129], [2.221, 5.252, 22.503], [0.926, 3.502, 22.127], [0.605, 7.1, 16.825], [1.733, 1.955, 15.004], [6.326, 4.149, 16.087], [7.473, 5.254, 22.49], [6.18, 3.501, 22.121], [3.292, 8.786, 18.831], [8.843, 5.253, 21.019], [1.966, 3.42, 18.538], [4.68, 5.116, 17.203], [7.297, 10.415, 18.308], [-0.22, 1.752, 22.547], [4.728, 3.798, 12.5], [0.763, 8.916, 18.462], [5.034, 1.751, 22.553], [0.757, 1.857, 18.383], [0.786, 4.59, 15.688], [0.926, 10.501, 22.127], [-0.221, 5.253, 22.549], [2.18, 7.005, 20.546], [0.857, 5.155, 18.47], [7.317, 6.999, 18.361], [5.308, 10.552, 17.819], [8.743, 1.699, 12.756], [9.956, 10.502, 20.736], [7.346, 3.114, 13.811], [6.858, 1.663, 16.842], [4.704, 10.502, 20.74], [6.18, 7.001, 22.12], [2.221, 1.755, 22.504], [5.033, 8.751, 22.552], [4.689, 8.64, 17.269], [8.844, 1.752, 21.02], [3.299, 1.729, 18.942], [2.178, 3.506, 20.544], [7.431, 7.006, 20.534], [1.994, 7.068, 18.382], [3.133, 3.387, 16.861], [2.221, 8.754, 22.501], [3.593, 8.752, 21.03], [8.682, 5.272, 18.811], [9.864, 8.738, 16.914], [5.033, 5.252, 22.552], [7.472, 8.753, 22.489], [3.361, 5.198, 18.875], [1.757, 10.665, 18.56], [7.31, 3.55, 18.41], [-0.221, 8.751, 22.549], [4.704, 3.502, 20.74], [7.943, 9.558, 16.551], [6.18, 10.501, 22.122], [8.844, 8.752, 21.019], [6.17, 5.41, 18.585], [4.654, 1.41, 15.131], [2.85, 10.859, 16.858], [4.705, 7.001, 20.738], [3.591, 5.252, 21.031], [2.178, 10.508, 20.545], [3.466, 6.958, 17.05], [5.952, 7.078, 16.616], [6.108, 8.554, 18.693], [5.765, 4.601, 14.014], [7.129, 8.052, 15.035], [7.823, 2.623, 15.558], [8.835, 3.691, 16.764], [8.589, 6.934, 16.693], [9.03, 1.475, 14.761], [5.222, 9.298, 15.116], [0.509, 10.21, 16.083], [2.267, 3.837, 14.959], [2.144, 10.242, 11.936]]}, "run_times": ["melt and quench of 2 cells with the learned potential PET-MAD, 64 runs (156 atoms): 2,317 to 8,830 s each on 4 vCPUs (AMD EPYC, Intel Xeon).", "r²SCAN relaxation, 128 runs (156 atoms): 82 to 700 s each on 16 vCPUs (AMD EPYC, Intel Xeon).", "HSE06 single point, 4 runs (156 atoms): 394 to 645 s each on 16 vCPUs (AMD EPYC, Intel Xeon)."]}